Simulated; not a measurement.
{"formula": "Sr4MnRuO8", "space_group": "Cmmm", "property": "band gap", "method": {"name": "HSE06, without phonons or spin–orbit coupling", "program": "dft", "known_error": "In our tests on 44 magnetic insulators of 3d metals, HSE06 missed the measured gap, mostly an edge of absorption, by 0.7 eV on average, and was usually too wide."}, "notes": ["Whether the gap is direct is judged in the zone of the magnetic cell, which is twice as large as the crystal's primitive cell and folds its bands.", "An atomic sphere holds only a third to three quarters of a 4d or 5d ion's spin.", "The remaining notes are on the crystal's structure and ground state.", "r²SCAN+U can choose the wrong magnetic order, or give one to a crystal that really has none."], "caution": "Some of these results are doubtful; see the notes after them.", "structure": {"cell": {"a": 5.573, "b": 12.382, "c": 5.572}, "sites": [["Sr", "4i", 0, 0.3553, 0], ["Sr", "4j", 0, 0.1423, 0.5], ["Mn", "2a", 0, 0, 0], ["Ru", "2c", 0.5, 0, 0.5], ["O", "4i", 0, 0.1567, 0], ["O", "4j", 0, 0.3391, 0.5], ["O", "8o", 0.2559, 0, 0.256]], "relaxed_in": "r²SCAN+U (U = 1.7 eV on Mn)", "starting_structure": "a calculated one from the Materials Project"}, "values": {"band_gap_eV": 1.38, "gap_type": "direct", "least_direct_gap_eV": 1.38, "sizes_of_the_largest_moments_within_atomic_spheres_μB": {"Mn": 3.33, "Ru": 1.55}}, "ground_state": {"method": "r²SCAN+U", "program": "dft", "energy_above_hull_meV_per_atom": 0, "band_gap_eV": 0.33, "magnetic_order": "antiferromagnetic", "kind_of_order_is_decided_in_this_method": false}, "notes_on_the_results": {"notes": ["HSE06 can hold up moments and open a false gap in a compound of a 4d or 5d metal that is really a metal, as many ruthenates and molybdates are.", "The remaining notes are on the crystal's structure and ground state.", "The magnetic order is undecided, since the lowest states are too close to rank with confidence.", "The gap depends on the order: in r²SCAN+U and on the same k-points, another state, with a net moment of 1.0 μB per formula unit, has a gap that is 0.10 eV narrower.", "The ground state leaves out spin–orbit coupling, which is strong on Ru, and can change or remove the moments, and with them the order and any gap."]}, "run_times": {"this_property": ["HSE06 single point with band energies (28 atoms, 18 k-points, bands at 8 k-points, spin-polarised): 50 s on 16 vCPUs (AMD EPYC)."]}}